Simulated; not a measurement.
{"formula": "Sc3VO6", "space_group": "R-3", "property": "infrared spectrum", "method": {"name": "PBEsol+U (U = 2.4 eV on V), from the harmonic vibrations at Γ and the Born charges", "program": "dft", "known_error": "In our tests of r²SCAN on 200 measured infrared and Raman lines of 41 crystals, half of the frequencies were within 1.6% and nine in ten within 7%, soft ones worst, but no intensity was compared with a measurement; none of those tests was in PBEsol+U."}, "notes": ["By symmetry, the optical modes are 27Ag, seen in Raman spectra alone; and 30Au, seen in infrared spectra alone.", "The lines are at their harmonic, transverse frequencies. Stability away from Γ wasn't calculated. Only some are described one by one, mostly the strongest. Intensities are areas, averaged over directions and for a mole of the formula as it's written. A relative one has the largest as 100, and is null where symmetry forbids the line. Only the main shares of the kinetic energy are given. A line with no motion named may still stretch bonds.", "The remaining notes are on the crystal's structure and ground state.", "In our tests on oxides, the gap in r²SCAN with a U missed measured ones by 0.5 eV on average, and was about as often too wide as too narrow.", "r²SCAN+U can choose the wrong magnetic order, or give one to a crystal that really has none."], "caution": "The crystal's structure or ground state is in some doubt; see the notes after the results.", "values": {"infrared_active_lines": 30, "strongest_line_cm-1": 382, "its_intensity_km_per_mol": 1289, "total_intensity_km_per_mol": 10472, "highest_polar_longitudinal_frequency_cm-1": 718, "lines": [{"frequency_cm-1": 146, "symmetry": "Au", "relative_intensity": 0, "raman_active": false, "kinetic_energy": "Sc 53%, O 30%, V 17%"}, {"frequency_cm-1": 343, "symmetry": "Au", "relative_intensity": 47, "raman_active": false, "kinetic_energy": "O 70%, Sc 23%"}, {"frequency_cm-1": 377, "symmetry": "Au", "relative_intensity": 57, "raman_active": false, "kinetic_energy": "O 61%, Sc 21%, V 17%"}, {"frequency_cm-1": 382, "symmetry": "Au", "relative_intensity": 100, "raman_active": false, "kinetic_energy": "O 77%", "motion": "stretches Sc–O"}, {"frequency_cm-1": 395, "symmetry": "Au", "relative_intensity": 46, "raman_active": false, "kinetic_energy": "O 52%, Sc 30%, V 18%"}, {"frequency_cm-1": 420, "symmetry": "Au", "relative_intensity": 68, "raman_active": false, "kinetic_energy": "O 63%, V 24%", "motion": "stretches V–O and Sc–O"}, {"frequency_cm-1": 448, "symmetry": "Au", "relative_intensity": 57, "raman_active": false, "kinetic_energy": "O 78%", "motion": "stretches Sc–O"}, {"frequency_cm-1": 451, "symmetry": "Au", "relative_intensity": 60, "raman_active": false, "kinetic_energy": "O 76%", "motion": "stretches Sc–O"}, {"frequency_cm-1": 455, "symmetry": "Au", "relative_intensity": 75, "raman_active": false, "kinetic_energy": "O 65%, Sc 20%"}, {"frequency_cm-1": 685, "symmetry": "Ag", "relative_intensity": null, "raman_active": true, "kinetic_energy": "O 98%", "motion": "stretches V–O and Sc–O"}], "all_absorbing_lines_cm-1": [146, 147, 163, 208, 213, 232, 268, 298, 301, 314, 319, 339, 343, 346, 359, 377, 382, 395, 409, 415, 420, 448, 451, 455, 510, 516, 521, 587, 613, 619], "their_relative_intensities": [0, 0, 1, 1, 0, 3, 7, 45, 23, 7, 16, 14, 47, 19, 13, 57, 100, 46, 17, 33, 68, 57, 60, 75, 18, 21, 23, 23, 9, 9]}, "structure": {"cell": {"a": 8.817, "c": 10.244}, "sites": [["Sc", "18f", 0.0427, 0.2678, 0.2046], ["V", "3a", 0, 0, 0], ["V", "3b", 0, 0, 0.5], ["O", "18f", 0.0243, 0.2101, 0.4002], ["O", "18f", 0.027, 0.1873, 0.8768]], "relaxed_in": "r²SCAN+U (U = 1 eV on V)", "starting_structure": "a calculated one from the Alexandria database"}, "ground_state": {"method": "r²SCAN+U", "program": "dft", "energy_above_hull_meV_per_atom": 3, "magnetic_order": "ferromagnetic", "kind_of_order_is_decided_in_this_method": false}, "notes_on_the_results": {"notes": ["Perturbation theory here doesn't take r²SCAN+U with spin, so the crystal was relaxed again in PBEsol+U, with a U of 2.4 eV on V. These results are for that crystal, and the structure that is given is the one from which it began. The new cell is 1.3% smaller, with the space group P-1, and its gap on the k-mesh is 1.36 eV. Any axes, sites and symmetries in these results are that group's.", "The Born charges, as means over directions and each element's atoms, are 3.81 for Sc, 3.30 for V and −2.46 for O.", "The remaining notes are on the crystal's structure and ground state.", "The magnetic order is undecided, since the lowest states are too close to rank with confidence.", "The gap depends on the order: in r²SCAN+U and on the same k-points, another state, with opposed spins and no net moment, has a gap that is 0.17 eV wider."]}, "run_times": {"this_property": ["PBEsol+U single point, 10 runs (20 atoms, spin-polarised): from 13 s (54 k-points) to 91 s (3×3×3 k-mesh, light settings) on 4 vCPUs, summing to 5.7 min.", "PBEsol+U single point, 2 runs (20 atoms, 54 k-points, spin-polarised): 43 to 73 s each on 16 vCPUs (AMD EPYC).", "PBEsol+U search for the lowest filling of the orbitals, 3 runs (20 atoms, spin-polarised, light settings): from 86 s (16 k-points) to 3.0 min (3×3×3 k-mesh) on 4 vCPUs, summing to 6.5 min.", "PBEsol+U relaxation, 4 runs (20 atoms, spin-polarised): from 1.7 min (54 k-points, 7 steps) to 13 min (48 k-points, 24 steps) on 16 vCPUs (AMD EPYC), summing to 22 min.", "PBEsol+U relaxation, with its SCF unconverged (20 atoms, 48 k-points, spin-polarised, 13 steps): 6.3 min on 16 vCPUs (Intel Xeon).", "PBEsol+U single point with band energies, 2 runs (20 atoms, 168 k-points, spin-polarised): 20 s (bands at 60 k-points) and 32 s (bands at 176 k-points) on 16 vCPUs (AMD EPYC).", "PBEsol+U DFPT Γ-point phonons, permittivity and Born charges with their ground state (20 atoms, 108 k-points, 144-point k-mesh for the field's response in a reduced basis, spin-polarised): 43 min on 16 vCPUs (AMD EPYC).", "Together these used 21 vCPU-hours."]}}